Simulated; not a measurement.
{"formula": "Si", "space_group": "Fd-3m", "property": "the elastic constants, and the bulk, shear and Young's moduli", "method": {"name": "small strains, starting from the crystal as relaxed in rVV10", "program": "VASP 6.6.1", "run_in": "rVV10", "as_run": ["VASP strained the relaxed crystal, in rVV10."], "in_general": "The cell is strained slightly along each independent direction, its atoms are relaxed, and the elastic constants are read from the stresses, in the ground state's own method and magnetic order. The moduli are Hill's means for a dense polycrystal at 0 K. They say how a perfect crystal gives at first, and nothing of when it yields or breaks. Our DFT code, VASP or ABINIT gives the forces and stresses, and our own scripts fit the constants to them. Outside our DFT code they also relax the atoms, and they correct VASP's stress for its cutoff."}, "notes": ["VASP strained the relaxed crystal, in rVV10."], "values": {"bulk_modulus_in_GPa": 86, "shear_modulus_in_GPa": 63, "Young's_modulus_in_GPa": 152}, "structure": {"origin_choice": 2, "cell": {"a": 5.49}, "sites": [["Si", "8a", 0.125, 0.125, 0.125]], "relaxed_in": "rVV10", "starting_structure": "a measured one from the Crystallography Open Database"}, "notes_on_the_results": {"notes": ["Elastic constants in GPa (atoms relaxed under strains of about 1%): C₁₁ = 150, C₁₂ = 53.7, C₄₄ = 75.7.", "A polycrystal, by Hill's mean: bulk modulus 85.9 GPa, shear modulus 63.2 GPa, Young's modulus 152 GPa, Poisson's ratio 0.20."]}, "run_times": {"this_calculation": ["The learned potential PET-OMat, finite-difference Hessian to precondition DFT's relaxation, 2 runs (2 atoms): 9 to 10 s each on 4 vCPUs (AMD EPYC).", "VASP, rVV10 relaxation in a fixed cell for the elastic constants, 2 runs (2 atoms, 11×11×11 k-mesh, 2 steps): 25 to 61 s each on 16 vCPUs (AMD EPYC).", "Together these used 24 vCPU-minutes."]}}